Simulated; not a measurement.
{"formula": "Ra3CaPb2O6", "space_group": "P-3m1", "property": "refractive index and optical absorption", "method": {"name": "r²SCAN by independent particles, moved to HSE06's gap, without excitons, local fields, phonons or spin–orbit coupling", "program": "dft", "known_error": "In our tests on 54 crystals with direct gaps over 1.2 eV, it missed the refractive index measured below the gap by 3% on average, while Abbe numbers were about a quarter too high, and absorption near the edge was often only half the measured."}, "notes": ["If p, d or f levels of Pb form a band edge, spin–orbit coupling mixes them, which can brighten a weak or forbidden transition, though not one that parity forbids, and can shrink the spread between polarisations.", "The onsets share the error of HSE06's gap. In our tests on 150 semiconductors to which it gave 1 to 4 eV, HSE06 missed the measured gap by 0.3 eV on average, and was up to about 1 eV too narrow in ionic ones.", "Coordinates of k are in the reciprocal axes of the conventional cell.", "The remaining notes are on the crystal's structure and ground state.", "Nearly all the compounds of Ra from which the hull is built are copies of like elements' compounds, so a missing competing phase is likelier than usual.", "The gap in r²SCAN is typically 20 to 30% too narrow, by our tests."], "caution": "Some of these results are doubtful; see the notes after them.", "values": {"refractive_index_at_long_wavelengths": 2.12, "electronic_permittivity": 4.48, "refractive_index_at_589_nm": 2.21, "refractive_index_at_589_nm_by_polarisation": {"across c": 2.21, "along c": 2.2}, "birefringence_at_long_wavelengths": 0.012, "birefringence_at_589_nm": 0.008, "abbe_number": 15, "onset_of_direct_absorption_at_1_per_μm_eV": 3.48, "onset_above_band_gap_eV": 0.39, "onset_of_direct_absorption_at_10_per_μm_eV": 3.65, "direct_absorption_at_589_nm_per_μm": 0, "efficiency_of_an_ideal_solar_cell_0.5_μm_thick_by_direct_absorption_percent": 1.2}, "structure": {"cell": {"a": 6.288, "c": 7.229}, "sites": [["Ra", "1a", 0, 0, 0], ["Ra", "2d", "1/3", "2/3", 0.3831], ["Ca", "1b", 0, 0, 0.5], ["Pb", "2d", "1/3", "2/3", 0.8614], ["O", "6i", 0.1707, 0.8293, 0.6938]], "relaxed_in": "r²SCAN", "starting_structure": "a guess, made by putting other elements into another crystal's structure, with its cell estimated from like compounds, by learned potentials and a fit to DFT's volumes"}, "ground_state": {"method": "r²SCAN", "program": "dft", "energy_above_hull_meV_per_atom": 0, "magnetic_order": "none"}, "notes_on_the_results": {"notes": ["Every transition is moved up by 0.59 eV, which makes the least direct gap 3.47 eV, as in HSE06. The band gap in HSE06 is 3.09 eV, and without phonons nothing is absorbed between the two.", "The transition across r²SCAN's least direct gap, at a point near k = (0, 0, 0.35), is weak: its Kane energy 2|p|²/m is 0.65 eV, as a mean over polarisations (0.98 across c and 0.00 along c). That is summed over the 2 transitions within about 0.03 eV of the lowest. The first transition at that point whose mean Kane energy is 1 eV or more lies 0.59 eV higher.", "Some polarisation reaches 1 per μm at 3.47 eV, and at 3.63 eV all of them do, a spread of 0.16 eV. By axis, it is first reached at 3.47 eV across c and 3.63 eV along c.", "Up to 10 eV, the mean ε₂, smoothed by 0.1 eV, has peaks of 3.4 at 3.9 eV, 6.8 at 5.8 eV and 4.1 at 7.9 eV.", "Sunlight (AM1.5G) offers 1.4 mA/cm² above the band gap of 3.09 eV, of which a film 500 nm thick on a mirror, with no reflection at its front, absorbs 0.5 by direct transitions. With only the radiative loss of a perfect absorber with that gap, a film's efficiency would be 1.2%. With so indirect a gap a real film also absorbs with a phonon's help, as silicon does, and could be far more efficient.", "Spin–orbit coupling, which is left out, narrows the least direct gap by 0.13 eV, and may move the onsets by as much."]}, "run_times": {"this_property": ["HSE06 single point with band energies (12 atoms, 4×4×4 k-mesh, bands at 3 k-points): 42 s on 32 vCPUs (Intel Xeon).", "r²SCAN single point with independent-particle optics, 2 runs (12 atoms, 100 k-points): 27 s (1 k-point for the optics, 43 empty bands) and 28 min (68 empty bands, k·p interpolation between the k-points) on 4 vCPUs (Intel Xeon).", "Together these used 2.3 vCPU-hours."]}}